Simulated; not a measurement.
{"formula": "TiPd2Zn2In", "space_group": "P-3m1", "property": "orbital make-up of the electronic states", "method": {"name": "r²SCAN, with Löwdin's projections of the states", "program": "our DFT code", "known_error": "In our tests on 61 crystals, our DFT code and VASP agreed within 0.05 eV on a centre and 1 point on a share nine times in ten, but another choice of orbitals often changes a share by 10 to 60% of itself, and typically moves a centre by 0.1 eV, or by 0.3 for an early metal's d and 0.7 for a metal's p."}, "notes": ["Our DFT code projects the states on free atoms' orbitals, made orthogonal by Löwdin's method, and our own script averages over energy, so counts and shares are approximate.", "A shell's centre is the mean energy of the middle 80% of its filled states, over all its element's atoms, and its marks are the means around their 10% and 90% points. Its count includes its share of the bonds, so a formally empty shell has one too.", "In our tests against measurement (in arXiv:1505.05245 and arXiv:2007.11150), r²SCAN put the d states of Zn and Cd 1.6 to 3.2 eV too high.", "Energies are from the Fermi level, and states are counted down to −12 eV, or −17 for Ti 3d, Zn 3d, In 5s and In 5p. A shell may have gaps between its marks, so its centre is a mean and needn't be a level. Weight in a distant band can pull a mark far out, and the centre too.", "Densities of states are of both spins, and are converged to about 5%, except beside narrow peaks and in dips. Those at the Fermi level are averaged over about 0.1 eV, so beside a steep edge they take in its tail.", "The rest of the states lies in shells that aren't named, such as most elements' outer s, or in no orbital, as between the atoms. Most metals' empty p shells aren't projected on, so their neighbours' counts and shares take in part of that weight.", "These states are calculated without spin–orbit coupling, which would split In 5p."], "caution": "The crystal's structure or ground state is in some doubt; see the notes after the results.", "structure": {"cell": {"a": 4.394, "c": 5.685}, "sites": [["Ti", "1a", 0, 0, 0], ["Pd", "2d", "1/3", "2/3", 0.2614], ["Zn", "2d", "1/3", "2/3", 0.7936], ["In", "1b", 0, 0, 0.5]], "relaxed_in": "r²SCAN", "starting_structure": "a calculated one from the Alexandria database"}, "values": {"filled_shells": {"Ti 3d": {"electrons_per_atom": 3.0, "centre_eV": -1.63, "lower_mark_eV": -5.1, "upper_mark_eV": -0.1}, "Pd 4d": {"electrons_per_atom": 9.4, "centre_eV": -3.39, "lower_mark_eV": -5.0, "upper_mark_eV": -2.1}, "Zn 3d": {"electrons_per_atom": 10.0, "centre_eV": -7.45, "lower_mark_eV": -7.6, "upper_mark_eV": -7.0}, "In 5s": {"electrons_per_atom": 1.3, "centre_eV": -6.1, "lower_mark_eV": -8.6, "upper_mark_eV": -1.6}, "In 5p": {"electrons_per_atom": 2.8, "centre_eV": -3.11, "lower_mark_eV": -6.8, "upper_mark_eV": -0.5}}, "states_at_the_fermi_level_per_eV_per_atom": 0.68, "mean_states_per_eV_per_atom_in_ranges_from_the_fermi_level": {"−1.5 to 0 eV": 0.53, "−0.3 to 0 eV": 0.62, "0 to 0.3 eV": 0.6, "0 to 1.5 eV": 0.66}, "shares_at_the_fermi_level_percent": {"Ti 3d": 58, "Pd 4d": 16, "In 5p": 10, "In 5s": 1, "Zn 3d": 1, "the rest": 14}, "states_at_the_fermi_level_per_eV_per_atom_of_its_element": {"Ti 3d": 2.37, "Pd 4d": 0.33, "Zn 3d": 0.013, "In 5s": 0.038, "In 5p": 0.42}}, "ground_state": {"method": "r²SCAN", "program": "our DFT code", "energy_above_hull_meV_per_atom": 79, "magnetic_order": "antiferromagnetic", "kind_of_order_is_decided_in_this_method": false}, "notes_on_the_results": {"notes": ["Within 1.5 eV of the Fermi level the density of states, per eV and atom and averaged over about 0.1 eV, is highest (0.77) at the upper end of that range. Within 1.5 eV of the Fermi level it is lowest (0.44) at the lower end of that range.", "The remaining notes are on the crystal's structure and ground state.", "The magnetic order is undecided, since the lowest states are too close to rank with confidence. Only some starts reach its moments, and DFT often gives such a metal moments that the real one lacks, so this one's may not be real."]}, "run_times": {"this_property": ["Our DFT code, r²SCAN single point with density of states (12 atoms, 240 k-points, 1,620-point k-mesh for the density of states, spin-polarised): 90 s on 16 vCPUs (AMD EPYC)."]}}